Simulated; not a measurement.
{"series": "Loss of a proton from Ru(III) with n × sulfate, at a net charge of +3 − 2n", "what_changes": "the number of ligands, n", "about": "These values are gathered from the members' own records, and the series may have further members that aren't given here. A pair of members is compared in the methods that have both. The methods disagree on it if two put it in opposite orders, each by more than any stated margin, and it's otherwise too close to tell if one is within that margin. Signs are counted likewise. A percentage is null where the mean size is within the margin. Agreement between methods doesn't show that they're right.", "quantities": [{"quantity": "pKa, with 12 outer waters", "methods_and_checks": ["Single points in def2-TZVPD and SMD water, with any CCSD(T) in a local approximation (DLPNO) and near its basis limit, on B3LYP-D4's structures and vibrations of the lowest forms that a learned potential proposed, at 25 °C. Any CCSD(T) has ωB97M-V's outer waters. All methods share their arrangements, which scatter by about 6 kJ/mol a solute, so small differences between members may be chance. Against 183 pKa values of complexes and oxoacids that were measured, or follow from measured constants, ωB97M-V's values with 12 outer waters were 1.6 powers of ten off on average (26% of their mean size), with a mean error of −0.3. The other methods' average misses were: PBE0-D3(BJ) 2.2, r²SCAN-D4 2.6, CCSD(T) 2.1 (on 81). Between like-charged cases that differ only in the ion or the ligand, the 1548 changes were off by 55% of their measured mean size, and 90% of the 1221 of a power of ten or more had the right sign. Within one oxidation state, the 563 changes were off by 80% of their measured mean size, and 85% of the 362 of a power of ten or more had the right sign. The check of ωB97M-V, whose marks were 2 powers of ten, 50% and 85%, was missed. "], "members": [{"member": "n = 1", "note": "[Ru(SO₄)(H₂O)₅]⁺ ⇌ [Ru(SO₄)(OH)(H₂O)₄] + H⁺. Its record lists a doubt.", "ωB97M-V": 3.3, "PBE0-D3(BJ)": 2.9, "r²SCAN-D4": 1.6}, {"member": "n = 2", "note": "[Ru(SO₄)₂(H₂O)₄]⁻ ⇌ [Ru(SO₄)₂(OH)(H₂O)₃]²⁻ + H⁺.", "ωB97M-V": 6.9, "PBE0-D3(BJ)": 5.9, "r²SCAN-D4": 6.0}], "agreement": {"margin": 0.5, "all methods": {"on_each_member's_sign": {"agree": 2, "disagree": 0}, "on_each_pair's_order": {"agree": 1, "disagree": 0}}, "PBE0-D3(BJ) against ωB97M-V": {"on_each_member's_sign": {"agree": 2, "disagree": 0}, "on_each_pair's_order": {"agree": 1, "disagree": 0}, "mean_difference": -0.7, "mean_absolute_difference_as_percent_of_the_mean_size": 13.7, "mean_absolute_difference_in_changes_between_members_as_percent_of_their_mean_size": 16.7}, "r²SCAN-D4 against ωB97M-V": {"on_each_member's_sign": {"agree": 2, "disagree": 0}, "on_each_pair's_order": {"agree": 1, "disagree": 0}, "mean_difference": -1.3, "mean_absolute_difference_as_percent_of_the_mean_size": 25.5, "mean_absolute_difference_in_changes_between_members_as_percent_of_their_mean_size": 22.2}}}, {"quantity": "pKa, with no outer waters", "methods_and_checks": ["Single points in def2-TZVPD and SMD water, with any CCSD(T) in a local approximation (DLPNO) and near its basis limit, on B3LYP-D4's structures and vibrations of the lowest forms that a learned potential proposed, at 25 °C. Each species' form was chosen by ωB97M-V, allowing for outer waters, and so needn't be its lowest without them, or in another method. Against 184 pKa values of complexes and oxoacids that were measured, or follow from measured constants, ωB97M-V's values with no outer waters were 3.7 powers of ten off on average (61% of their mean size), with a mean error of −1.6. The other methods' average misses were: PBE0-D3(BJ) 3.7, r²SCAN-D4 3.6, LC-ωPBE-D3(BJ) 3.8, CCSD(T) 4.3 (on 98). Between like-charged cases that differ only in the ion or the ligand, the 1583 changes were off by 91% of their measured mean size, and 87% of the 1256 of a power of ten or more had the right sign. Within one oxidation state, the 564 changes were off by 118% of their measured mean size, and 85% of the 363 of a power of ten or more had the right sign. The check of ωB97M-V, whose marks were 2 powers of ten, 50% and 85%, was missed. "], "members": [{"member": "n = 1", "note": "[Ru(SO₄)(H₂O)₅]⁺ ⇌ [Ru(SO₄)(OH)(H₂O)₄] + H⁺. Its record lists a doubt.", "ωB97M-V": -1.7, "PBE0-D3(BJ)": 0.8, "r²SCAN-D4": -0.8, "LC-ωPBE-D3(BJ)": 1.4}, {"member": "n = 2", "note": "[Ru(SO₄)₂(H₂O)₄]⁻ ⇌ [Ru(SO₄)₂(OH)(H₂O)₃]²⁻ + H⁺.", "ωB97M-V": 1.8, "PBE0-D3(BJ)": 4.8, "r²SCAN-D4": 3.6, "LC-ωPBE-D3(BJ)": 4.8}], "agreement": {"margin": 0.5, "all methods": {"on_each_member's_sign": {"agree": 1, "disagree": 1}, "on_each_pair's_order": {"agree": 1, "disagree": 0}}, "PBE0-D3(BJ) against ωB97M-V": {"on_each_member's_sign": {"agree": 1, "disagree": 1}, "on_each_pair's_order": {"agree": 1, "disagree": 0}, "mean_difference": 2.75, "mean_absolute_difference_as_percent_of_the_mean_size": 157.1, "mean_absolute_difference_in_changes_between_members_as_percent_of_their_mean_size": 14.3}, "r²SCAN-D4 against ωB97M-V": {"on_each_member's_sign": {"agree": 2, "disagree": 0}, "on_each_pair's_order": {"agree": 1, "disagree": 0}, "mean_difference": 1.35, "mean_absolute_difference_as_percent_of_the_mean_size": 77.1, "mean_absolute_difference_in_changes_between_members_as_percent_of_their_mean_size": 25.7}, "LC-ωPBE-D3(BJ) against ωB97M-V": {"on_each_member's_sign": {"agree": 1, "disagree": 1}, "on_each_pair's_order": {"agree": 1, "disagree": 0}, "mean_difference": 3.05, "mean_absolute_difference_as_percent_of_the_mean_size": 174.3, "mean_absolute_difference_in_changes_between_members_as_percent_of_their_mean_size": 2.9}}}]}